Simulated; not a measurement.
{"formula": "Rb2Ga2Te3", "space_group": "C2/m", "property": "relaxed structure and formation energy", "method": {"name": "r²SCAN+rVV10", "program": "dft"}, "notes": ["A learned potential took the relaxation's first steps, and DFT finished it. No distortion of lower symmetry was looked for, except any that an order of spins or orbitals brings, so the crystal may be unstable against one.", "The values with spin–orbit coupling rest on a further run, with no atom moved. All the others leave it out.", "The hull is built from a list of measured and predicted phases of these elements, in the same method. Most of those were relaxed by a learned potential and then loosely by DFT, which in a few left the potential's cell as it was.", "A label such as Rb1 counts that element's sites, in the structure's order.", "The formation energy is relative to bcc Rb, α-Ga and trigonal Te.", "Our list of phases has no other structure of this formula, so none was compared.", "The gap in r²SCAN+rVV10 is typically 20 to 30% too narrow, by our tests."], "structure": {"cell": {"a": 7.773, "b": 13.424, "c": 9.993, "beta": 104.94}, "sites": [["Rb", "2a", 0, 0, 0], ["Rb", "2d", 0, 0.5, 0.5], ["Rb", "4g", 0, 0.3478, 0], ["Ga", "8j", 0.0411, 0.1686, 0.6263], ["Te", "4i", 0.2131, 0, 0.7286], ["Te", "8j", 0.2379, 0.1817, 0.2615]], "relaxed_in": "r²SCAN+rVV10", "before_relaxation": {"source": "a guess, made by putting other elements into another crystal's structure, and relaxing or resizing it with learned potentials", "space_group": "C2/m", "cell": {"a": 7.815, "b": 13.545, "c": 10.063, "beta": 105.1}, "sites": [["Rb", "2a", 0, 0, 0], ["Rb", "2d", 0, 0.5, 0.5], ["Rb", "4g", 0, 0.3491, 0], ["Ga", "8j", 0.0415, 0.1688, 0.6263], ["Te", "4i", 0.2126, 0, 0.7294], ["Te", "8j", 0.2352, 0.1829, 0.2588]]}}, "values": {"formation_energy_eV_per_atom": -0.844, "energy_above_hull_meV_per_atom": 0, "cohesive_energy_eV_per_atom": 3.02, "band_gap_eV": 1.38, "gap_is_direct": true, "least_direct_gap_eV": 1.38, "density_g_per_cm3": 4.57, "volume_Å3_per_atom": 35.98, "magnetic_order": "none", "formation_energy_with_spin_orbit_eV_per_atom": -0.838, "band_gap_with_spin_orbit_eV": 1.29, "least_direct_gap_with_spin_orbit_eV": 1.29, "dimensions_of_bonding": 3, "is_polar": false, "nearest_neighbours_Å": {"Ga–Ga": 2.44, "Ga–Te": 2.69, "Rb–Te": 3.52}, "neighbours": {"Rb1": "6 Te (2 at 3.52 and 4 at 3.70 Å)", "Rb2": "6 Te (2 at 3.58 and 4 at 3.64 Å) [RbTe₆ octahedron, angles 84 to 96°]", "Rb3": "6 Te (2 at 3.57, 2 at 3.66 and 2 at 3.73 Å)", "Ga": "1 Ga at 2.44 Å and 3 Te at 2.69 Å [GaTe₃, with angles of 106°]", "Te1": "2 Ga at 2.69 Å (114° apart) and 4 Rb (1 at 3.52, 1 at 3.58 and 2 at 3.66 Å)", "Te2": "2 Ga at 2.69 Å (112° apart) and 4 Rb at 3.57 to 3.73 Å"}, "lowest_mixture_of_other_formulas": [{"formula": "RbGaTe2", "space_group": "C2/c", "share_of_atoms": 0.571, "formation_energy_eV_per_atom": -0.849, "structure_is_from": "Alexandria"}, {"formula": "Rb3GaTe3", "space_group": "P2_1/c", "share_of_atoms": 0.333, "formation_energy_eV_per_atom": -1.054, "structure_is_by_analogy": true}, {"formula": "Ga", "share_of_atoms": 0.095}], "energy_above_that_mixture_meV_per_atom": -7}, "notes_on_the_results": {"notes": ["Through its 3 Te, Ga shares corners with 3 Ga (Ga–Te–Ga 112 to 114°). That count leaves out Rb.", "The relaxed crystal is itself among the listed phases, one built by analogy with a form of Na₂Ga₂Se₃.", "No moments survive from a start with parallel spins.", "The band gap is direct, at the zone-boundary point k = (0, 0, 0.5). Here k is in the reciprocal axes of the conventional cell."], "on_the_method": {"known_error": "On compounds with a large volume per atom in our tests, it missed measured formation enthalpies by 0.06 eV per atom and volumes by 1.7% on average. Its competing phases and elements may have used any of our builds. Put on one zero, their energies agreed within 0.13 meV per atom in nine of ten, but about one magnetic run in fifty ended in another state."}}, "run_times": {"relaxation_and_ground_state": ["The learned potential PET-MAD, first guess at the structure, which DFT may not use (14 atoms): 12 s on 4 vCPUs (Intel Xeon).", "r²SCAN+rVV10 single point, 2 runs (14 atoms): 14 s (12 k-points) and 29 s (18 k-points, spin-polarised) on 4 vCPUs (Intel Xeon).", "r²SCAN+rVV10 relaxation, 2 runs (14 atoms): 14 s (18 k-points, 7 steps) and 14 s (96 k-points, 2 steps) on 16 vCPUs (Intel Xeon).", "r²SCAN+rVV10 single point with band energies, 2 runs (14 atoms, 3×3×3 k-mesh): 8 s (bands at 25 k-points) and 14 s (bands at 54 k-points) on 16 vCPUs (Intel Xeon).", "r²SCAN+rVV10+SOC single point with band energies (14 atoms, 12 k-points, bands at 10 k-points): 12 s on 16 vCPUs (Intel Xeon).", "Together these used 20 vCPU-minutes."]}}